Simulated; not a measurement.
{"formula": "Al", "space_group": "P4_132", "property": "optical response and colour of a metal", "method": {"name": "r²SCAN", "program": "dft", "known_error": "In our tests on 21 metals, its reflectance near 633 nm missed the measured one by 4 percentage points in the median, but by 19 to 28 in copper, TiN and AuAl₂, and in an earlier test by 38 in VN."}, "notes": ["The spectrum is that of independent particles, without local fields or spin–orbit coupling. The free electrons' damping isn't calculated, but taken as 0.1 eV. The transitions between bands are smeared by 0.1 eV, and their lifetimes, which would smooth peaks and dips, are left out.", "A reflectance is a flat surface's at normal incidence, and the colour is that of its mirror reflection in daylight. They and ε are means over polarisations. The film is free-standing and has that mean ε, and the sunlight is AM1.5G. The sphere is far smaller than the wavelength, and a value for a range is a mean over photon energy.", "The lowest plasmon is taken as the first energy at which ε₁ rises through zero with an ε₂ under 2, or under 5 if that zero is sharp. The strongest peak of energy loss can lie far higher. Over 8 eV ε₁ often grazes zero, so the plasmon can be many eV wide, and another zero could have counted. Its energy hasn't been tested against measurement."], "caution": "The crystal's structure or ground state is in some doubt; see the notes after the results.", "values": {"unscreened_plasma_energy_of_free_electrons_eV": 7.33, "lowest_plasmon_eV": 15.85, "interband_onset_eV": null, "reflectance_percent": {"450 nm": 93, "550 nm": 93, "633 nm": 93, "650 nm": 93}, "permittivity_at_633_nm": {"ε1": -59, "ε2": 17}, "interband_ε2": {"0.5 eV": 436, "0.75 eV": 208, "1 eV": 103, "1.25 eV": 61, "1.5 eV": 36, "2 eV": 15, "3 eV": 4.9, "5 eV": 1.2}, "plasmonic_quality_−ε1/ε2_at_633_nm": 3.5, "colour_CIELAB": {"L*": 97, "a*": 0, "b*": 0, "C*": 0}, "sunlight_absorbed_by_an_opaque_piece_percent": 7, "daylight_through_a_10_nm_film_percent": 9, "absorption_of_a_small_sphere_in_water_um2_per_um3": {"400 to 700 nm": 1.9, "700 to 1350 nm": 0.49}, "mean_interband_ε2_from_800_to_2500_nm": 140}, "measured": ["Measured on Al (fcc, Fm-3m): plasma energy 14.75 eV (optical).", "Measured on Al (Fm-3m): plasma energy 12.3 eV (Drude fit to optical data).", "Measured on Al (Fm-3m): plasma energy 14.98 eV."], "structure": {"cell": {"a": 6.903}, "sites": [["Al", "8c", 0.0539, 0.0539, 0.0539], ["Al", "12d", 0.125, 0.1943, 0.4443]], "relaxed_in": "r²SCAN", "starting_structure": "a calculated one from the Open Quantum Materials Database"}, "ground_state": {"method": "r²SCAN", "program": "dft", "energy_above_hull_meV_per_atom": 77, "magnetic_order": "none"}, "notes_on_the_results": {"notes": ["With the transitions between bands, the lowest plasmon lies at 15.85 eV, where the mean ε₁ rises through zero and ε₂, with the free electrons' part, is 0.04.", "The mean ε₂ of the transitions between bands is already over 1 at 0.3 eV, the lowest energy that is looked at, so no onset is given. A clear window, in which it stays under 1 just above the plasmon, is looked for only where the plasmon lies under 5 eV.", "The absorption of a small sphere of it in water has no strong, clear peak between 0.5 and 5 eV, but rises to 22 μm² per μm³ by 5 eV. The sphere's plasmon needs ε₁ near −3.5 and a small ε₂.", "The remaining notes are on the crystal's structure and ground state.", "Another structure of this formula, a measured one (COD 9012002) in space group Fm-3m, lies 76 meV per atom below the crystal."]}, "run_times": {"this_property": ["r²SCAN single point with independent-particle optics (20 atoms, 256 k-points, 132 bands, k·p interpolation between the k-points): 2.0 min on 4 vCPUs (Intel Xeon)."]}}